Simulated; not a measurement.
{"formula": "(NO)(BrOF4)", "space_group": "Pnma", "property": "effective masses", "method": {"name": "r²SCAN+rVV10 without spin–orbit coupling or phonons, as the bare bands' conductivity masses, averaged over each edge's carriers at 300 K", "program": "The DFT code and BoltzTraP2 26.3.1"}, "notes": ["A carrier's mass is the harmonic mean over directions.", "The distance to the next band is the least at one k-point, among the states within 0.1 eV of the edge.", "Values are capped at 50 mₑ. A heavier mass is only rough, and the interpolation's noise can make it far too light.", "Coordinates of k are in the reciprocal axes of the conventional cell.", "The remaining notes are on the crystal's structure and ground state.", "A real form can lie above another if it is made at high pressure or temperature. DFT can also misrank two forms, as r²SCAN puts rutile above anatase, and hcp Co above bcc.", "In a crystal of molecules, the gap in r²SCAN+rVV10 was typically 35 to 45% narrower than by G₀W₀ in our tests."], "structure": {"cell": {"a": 5.528, "b": 5.824, "c": 13.699}, "sites": [["N", "4c", 0.0649, 0.25, 0.1464], ["Br", "4c", 0.3382, 0.25, 0.8536], ["O", "4c", 0.0773, 0.25, 0.5831], ["O", "4c", 0.2418, 0.25, 0.1135], ["F", "8d", 0.0346, 0.5138, 0.2661], ["F", "8d", 0.1815, 0.0271, 0.9305]], "relaxed_in": "r²SCAN+rVV10", "starting_structure": "a measured one from the Crystallography Open Database"}, "values": {"electron_mass_mₑ": 9.7, "electron_masses_by_direction_mₑ": {"along b": 4.8, "along c": 12, "along a": "over 50"}, "electron_density_of_states_mass_mₑ": 10, "effective_density_of_conduction_states_at_300_K_per_cm3": 8.3e+20, "conduction_bottom_at": "Γ", "distance_to_the_next_conduction_band_eV": 0.0, "hole_mass_mₑ": 8.8, "hole_masses_by_direction_mₑ": {"along c": 6.0, "along b": 9.5, "along a": 14}, "hole_density_of_states_mass_mₑ": 12, "effective_density_of_valence_states_at_300_K_per_cm3": 1e+21, "valence_top_at": "near k = (0.07, 0.34, 0)", "distance_to_the_next_valence_band_eV": 0.0}, "ground_state": {"method": "r²SCAN+rVV10", "program": "dft", "energy_above_hull_meV_per_atom": 89, "magnetic_order": "none"}, "notes_on_the_results": {"notes": ["Electrons, whose edge lies at Γ: 4.80 mₑ along b, 11.9 along c and 63 along a, with a harmonic mean of 9.74. Their density-of-states mass, with all bands and valleys, is 10.3 mₑ. At the edge's own wavevector, the next band lies 0.09 eV higher. Among the states within 0.1 eV of the edge, that vertical distance falls to zero.", "The remaining notes are on the crystal's structure and ground state.", "The crystal lies 89 meV per atom above another structure of this formula, one from our own calculations in space group C2/m, made of separate BrF₄ and NO₂ groups."], "on_the_method": {"known_error": "We have no test on crystals of molecules or on bands as narrow as its electrons' and holes', whose masses depend strongly on the functional, and whose real carriers often hop as small polarons."}}, "run_times": {"this_property": ["r²SCAN+rVV10 single point with band energies, 5 runs (32 atoms, 24 k-points): from 11 s (bands at 36 k-points) to 47 s (bands at 320 k-points) on 16 vCPUs (AMD EPYC), summing to 2.3 min.", "r²SCAN+rVV10 single point with band energies (32 atoms, 24 k-points, bands at 1 k-point): 11 s on 4 vCPUs (AMD EPYC).", "BoltzTraP2, band interpolation and Boltzmann transport (32 atoms, 20 bands, 424 irreducible k-points): 8 s on 4 vCPUs (AMD EPYC).", "Together these used 38 vCPU-minutes."]}}